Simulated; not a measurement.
{"formula": "Gd2YNiPt2Sn3", "space_group": "Amm2", "property": "Mössbauer parameters", "of": {"nucleus": "119Sn"}, "method": {"name": "r²SCAN", "program": "dft", "known_error": "In our tests its isomer shifts missed 27 measured ones by 0.12 mm/s on average, and its splittings were typically a quarter off, and too large for tin(II)."}, "notes": ["The parameters are for atoms at rest. Velocities are for the γ ray of 23.87 keV. The splitting has the sign of eQVzz, for the excited level's tabulated quadrupole moment Q of −132 mb (Stone, IAEA, INDC(NDS)-0833, 2021). A site's number counts its element's sites in the structure's order.", "The hyperfine field rests on the calculated magnetic order, leaves out its orbital and dipolar parts, and isn't given as a value. At Sb in Pd₂MnSb it was 15% too large (Phys. Rev. C 13, OSTI 7362589).", "The isomer shift is against CaSnO₃ or SnO₂, from the density at the nucleus by a straight line that is fitted to the measured shifts of 27 sites. How well it ranks similar crystals hasn't been tested.", "Spin–orbit coupling is left out, which can move the gradients at and beside Gd, Pt and Sn. In our tests it moved some heavy elements' by next to nothing, and Bi's in Bi₂Se₃ by over half.", "The gradients are those of the magnetic state, whose order, uneven filling of the orbitals or slight distortion can give a site a gradient or an asymmetry that the structure's symmetry forbids.", "The remaining notes are on the crystal's structure and ground state.", "r²SCAN can choose the wrong magnetic order in a metal."], "caution": "The crystal's structure or ground state is in some doubt; see the notes after the results.", "structure": {"cell": {"a": 3.943, "b": 12.952, "c": 7.482}, "sites": [["Gd", "4d", 0, 0.2035, 0], ["Y", "2a", 0, 0, 0.3906], ["Ni", "2a", 0, 0, 0.7956], ["Pt", "4e", 0.5, 0.1658, 0.2967], ["Sn", "2b", 0.5, 0, 0.043], ["Sn", "4e", 0.5, 0.1229, 0.6728]], "relaxed_in": "r²SCAN", "starting_structure": "a calculated one from the Open Quantum Materials Database"}, "values": {"sites": {"Sn1": {"isomer_shift_mm_per_s": 1.7, "quadrupole_splitting_mm_per_s": -0.69, "Vzz_1e21_V_per_m2": 8.34, "asymmetry": 0.1, "Vzz_axis": "along c", "contact_hyperfine_field_T": null}, "Sn2": {"isomer_shift_mm_per_s": 1.7, "quadrupole_splitting_mm_per_s": -0.66, "Vzz_1e21_V_per_m2": 7.79, "asymmetry": 0.31, "Vzz_axis": "at 47° to its shortest bond (to Ni)", "contact_hyperfine_field_T": null}}, "mean_isomer_shift_mm_per_s": 1.7}, "ground_state": {"method": "r²SCAN", "program": "dft", "energy_above_hull_meV_per_atom": 1, "magnetic_order": "antiferromagnetic", "kind_of_order_is_decided_in_this_method": false}, "notes_on_the_results": {"notes": ["At Sn1 the calculation gives a contact hyperfine field of zero.", "At Sn2 the calculation gives a contact hyperfine field of zero.", "By Löwdin's projections, Sn1's valence shell holds 1.37 s and 3.00 p electrons, of which the p orbital along the axis of Vzz holds 0.92 electrons, and the two across it 1.04 each on average; Sn2's valence shell holds 1.37 s and 3.00 p electrons, of which the p orbital along the axis of Vzz holds 0.91 electrons, and the two across it 1.04 each on average. These counts move charge from anions to cations, so they compare only between sites with like neighbours, and to about 0.03 electron. In our tests an imbalance of under 0.2 electron followed the gradient poorly. In a few test crystals an s electron was worth about +3.6 mm/s of shift, and a p electron −0.4.", "The remaining notes are on the crystal's structure and ground state.", "The magnetic order is undecided, since the lowest states are too close to rank with confidence."]}, "run_times": {"this_property": ["r²SCAN single point with electric field gradients, 2 runs (18 atoms, spin-polarised): 57 s (245 k-points) and 1.8 min (576 k-points) on 16 vCPUs (AMD EPYC).", "r²SCAN single point (18 atoms, 256 k-points, spin-polarised): 74 s on 16 vCPUs (AMD EPYC).", "Together these used 64 vCPU-minutes."]}}